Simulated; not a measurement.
{"formula": "Ca3Ni3PdO8", "space_group": "R-3m", "property": "altermagnetism and spin splitting", "method": {"name": "r²SCAN+U (U = 2.4 eV on Ni)", "program": "dft", "known_error": "Its classing of a given order agreed with a second analysis for all 137 antiferromagnets in our tests, so it is as sure as the calculated order and structure."}, "notes": ["The remaining notes are on the crystal's structure and ground state.", "In our tests on oxides of divalent Mn or Ni, the gap in r²SCAN with a U was mostly too narrow, by up to 1.8 eV.", "r²SCAN+U can choose the wrong magnetic order, or give one to a crystal that really has none."], "structure": {"cell": {"a": 6.257, "c": 15.488}, "sites": [["Ca", "9d", 0.5, 0, 0.5], ["Ni", "9e", 0.5, 0, 0], ["Pd", "3a", 0, 0, 0], ["O", "6c", 0, 0, 0.2584], ["O", "18h", 0.1598, 0.8402, 0.0687]], "relaxed_in": "r²SCAN+U (U = 2.4 eV on Ni)", "starting_structure": "a calculated one from the Alexandria database"}, "values": {"is_altermagnet": false, "largest_spin_moment_within_a_sphere_μB": 1.71}, "ground_state": {"method": "r²SCAN+U", "program": "dft", "energy_above_hull_meV_per_atom": 40, "magnetic_order": "antiferromagnetic"}, "notes_on_the_results": {"notes": ["In the calculated order, spins are parallel out to 5.42 Å, and opposed in all of the Ni–Ni pairs at 5.47 Å and in none at 6.26 Å. The real crystal's pattern can be another.", "It isn't an altermagnet, since a translation takes one spin's atoms to the other's, which makes the two spins' bands the same at every k-point. None of the orders that were searched is one."]}}